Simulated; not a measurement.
{"formula": "NH4BePO4", "space_group": "Pna2_1", "property": "spontaneous polarisation and its reversal", "method": {"name": "r²SCAN, by the Berry phase along a path from a relaxed non-polar structure, at 0 K", "program": "The DFT code, with our own scripts for that structure, the path, the branch and the barrier", "known_error": "In our only test against measurement of a route that moves protons, the tilting of thiourea's molecules, the polarisation was 1.9 times the measured one, and in ice a route that passes them between molecules gave one opposite to the molecules' own dipoles."}, "notes": ["The polarisation is the change from the reference, a non-polar structure halfway to the reversed crystal, on the one branch that the Berry phase follows over 8 points of a path from there to the crystal, which are interpolated and not relaxed. It is the charge that this route carries, and one that moves other atoms, or turns whole molecules, can give another size or the opposite sign.", "Protons move on this route. One that turns whole molecules or groups right over isn't tried, and may be far easier, with a polarisation of another size or the opposite sign.", "The reference was relaxed with its symmetry held, and is given with its own axes, origin and order of sites.", "The shifts of the crystal's sites run from the reference to the crystal, and are measured from the mean of the O atoms.", "The reference is the top of the path. Another route could be easier.", "The ideal field comes from the path's steepest slope of the energy against the polarisation, with the whole crystal turning over at once. Real crystals switch at far lower fields, by moving the walls between domains, if they don't break down first.", "The search went on to far references, which take a large shear, or a shift of over 1.2 Å for some atom or 0.56 Å as a root mean square.", "Of four far references that were found, DFT was given only the one that a learned potential, PET-OMat, chose after relaxing each itself. No value here is the potential's.", "References were sought only in the crystal's primitive cell. An antipolar order that needs a larger cell wasn't tried, and could lie far lower, even below the crystal.", "The remaining notes are on the crystal's structure and ground state.", "The gap in r²SCAN is typically 20 to 30% too narrow, by our tests."], "structure": {"cell": {"a": 8.721, "b": 8.588, "c": 4.936}, "sites": [["N", "4a", 0.0039, 0.1946, 0], ["H", "4a", 0.0068, 0.2938, 0.1146], ["H", "4a", 0.01, 0.2251, 0.8001], ["H", "4a", 0.0976, 0.8627, 0.5436], ["H", "4a", 0.0993, 0.1295, 0.0539], ["Be", "4a", 0.1748, 0.4072, 0.4858], ["P", "4a", 0.1841, 0.5855, 0.9862], ["O", "4a", 0.0104, 0.6076, 0.9929], ["O", "4a", 0.2328, 0.455, 0.1833], ["O", "4a", 0.2357, 0.5383, 0.6986], ["O", "4a", 0.2385, 0.2373, 0.5673]], "relaxed_in": "r²SCAN", "starting_structure": "a calculated one from the Materials Project"}, "values": {"spontaneous_polarisation_μC_per_cm2": 3.6, "switching_barrier_upper_bound_meV_per_atom": 15.2, "polar_well_depth_upper_bound_meV_per_atom": 15.2, "ideal_switching_field_upper_bound_MV_per_cm": 126, "its_components_along_the_axes_μC_per_cm2": {"c": 3.6}, "quanta_between_branches_μC_per_cm2": {"c": 21.4}, "shifts_along_the_polarisation_Å": {"N": 0.07, "H1": -0.19, "H2": -0.09, "H3": 0.29, "H4": 0.34, "Be": 0.0, "P": 0.0, "O1": 0.04, "O2": -0.23, "O3": -0.21, "O4": 0.4}, "reference_band_gap_eV": 5.36, "reference_energy_above_the_crystal_meV_per_atom": 15.2, "reference_structure": {"space_group": "Pnma", "cell": {"a": 8.459, "b": 5.045, "c": 8.916}, "sites": [["N", "4c", 0.0085, 0.25, 0.1982], ["H", "4c", 0.1032, 0.25, 0.1258], ["H", "4c", 0.4061, 0.25, 0.3637], ["H", "8d", 0.0125, 0.0822, 0.2634], ["Be", "4c", 0.3212, 0.25, 0.9089], ["P", "4c", 0.1921, 0.25, 0.5821], ["O", "4c", 0.0123, 0.25, 0.5988], ["O", "4c", 0.2672, 0.25, 0.7365], ["O", "8d", 0.249, 0.0055, 0.4948]]}}, "ground_state": {"method": "r²SCAN", "program": "dft", "energy_above_hull_meV_per_atom": 0, "magnetic_order": "none"}, "notes_on_the_results": {"notes": ["The path has a gap at every point that was calculated.", "A far one, in space group Pnna, lies 856 meV per atom above the crystal. It gives no polarisation, since it has no gap, or one under 0.15 eV, in r²SCAN (whose gaps are usually too narrow)."]}, "run_times": {"this_property": ["r²SCAN relaxation, 5 runs (44 atoms): from 13 s (108 k-points, 2 steps) to 32 s (280 k-points, 5 steps) on 16 vCPUs (AMD EPYC), summing to 2.0 min.", "r²SCAN single point with band energies (44 atoms, 24 k-points, bands at 54 k-points): 13 s on 16 vCPUs (AMD EPYC).", "r²SCAN single point with band energies (44 atoms, 24 k-points, bands at 4 k-points): 19 s on 4 vCPUs (AMD EPYC).", "r²SCAN single point with Berry-phase polarisation, 8 runs (44 atoms, 45 k-points): 58 to 86 s each on 4 vCPUs (AMD EPYC), summing to 11 min.", "The learned potential PET-OMat, screening of polarisation-switching paths (44 atoms, 4 paths): 78 s on 4 vCPUs (AMD EPYC).", "Together these used 85 vCPU-minutes."]}}